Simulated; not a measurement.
{"formula": "Ag6TaVS8", "space_group": "P-4m2", "property": "relaxed structure and formation energy", "method": {"name": "r²SCAN+rVV10", "program": "dft", "known_error": "On compounds with a large volume per atom in our tests, it missed measured formation enthalpies by 0.06 eV per atom and volumes by 1.7% on average. Its competing phases and elements may have used one too. Put on one zero, their energies agreed within 0.13 meV per atom in nine of ten, but about one magnetic run in fifty ended in another state."}, "notes": ["A learned potential took the relaxation's first steps, and DFT finished it. No distortion of lower symmetry was looked for, except any that an order of spins or orbitals brings, so the crystal may be unstable against one.", "The values with spin–orbit coupling rest on a further run, with no atom moved. All the others leave it out.", "The hull is built from a list of measured and predicted phases of these elements, in the same method. Most of those were relaxed by a learned potential and then loosely by DFT, which in a few left the potential's cell as it was.", "In our tests the cohesive energies of 22 transition metals missed by 0.4 eV per atom on average, and a compound carries its elements' errors in proportion.", "A label such as Ag1 counts that element's sites, in the structure's order.", "The formation energy is relative to fcc Ag, bcc Ta, bcc V and orthorhombic S₈.", "Our list of phases has no other structure of this formula, so none was compared.", "r²SCAN+rVV10 puts Cu's and Ag's filled d levels too high, so such a compound's gap is typically 0.6 to 1.1 eV too narrow, and can close."], "caution": "Some of these results are doubtful; see the notes after them.", "structure": {"cell": {"a": 8.437, "c": 5.973}, "sites": [["Ag", "1a", 0, 0, 0], ["Ag", "1b", 0.5, 0.5, 0], ["Ag", "4i", 0.2479, 0.2479, 0.5], ["Ta", "1c", 0.5, 0.5, 0.5], ["V", "1d", 0, 0, 0.5], ["S", "4j", 0.2159, 0, 0.2827], ["S", "4k", 0.2738, 0.5, 0.2752]], "relaxed_in": "r²SCAN+rVV10", "before_relaxation": {"source": "a calculated one from the Open Quantum Materials Database", "space_group": "P-4m2", "cell": {"a": 8.579, "c": 6.073}, "sites": [["Ag", "1a", 0, 0, 0], ["Ag", "1b", 0.5, 0.5, 0], ["Ag", "4i", 0.2476, 0.2476, 0.5], ["Ta", "1c", 0.5, 0.5, 0.5], ["V", "1d", 0, 0, 0.5], ["S", "4j", 0.2131, 0, 0.2855], ["S", "4k", 0.2768, 0.5, 0.2782]]}}, "values": {"formation_energy_eV_per_atom": -0.464, "energy_above_hull_meV_per_atom": 46, "cohesive_energy_eV_per_atom": 4.02, "band_gap_eV": 1.02, "density_g_per_cm3": 4.43, "volume_Å3_per_atom": 26.57, "magnetic_order": "none", "formation_energy_with_spin_orbit_eV_per_atom": -0.463, "band_gap_with_spin_orbit_eV": 0.97, "dimensions_of_bonding": 3, "is_polar": false, "nearest_neighbours_Å": {"V–S": 2.24, "Ta–S": 2.33, "Ag–S": 2.48}, "neighbours": {"Ag1": "4 S at 2.48 Å and 2 V at 2.99 Å [AgS₄ tetrahedron, angles 94 to 118°]", "Ag2": "4 S at 2.52 Å and 2 Ta at 2.99 Å [AgS₄ tetrahedron, angles 99 to 115°]", "Ag3": "4 S (2 at 2.48 and 2 at 2.52 Å), 1 V at 2.96 Å and 1 Ta at 3.01 Å [AgS₄ tetrahedron, angles 95 to 116°]", "Ta": "4 S at 2.33 Å and 6 Ag (2 at 2.99 and 4 at 3.01 Å) [TaS₄ tetrahedron]", "V": "4 S at 2.24 Å and 6 Ag (4 at 2.96 and 2 at 2.99 Å) [VS₄ tetrahedron]", "S1": "1 V at 2.24 Å and 3 Ag at 2.48 Å", "S2": "1 Ta at 2.33 Å and 3 Ag at 2.52 Å"}, "lowest_mixture_of_other_formulas": [{"formula": "Ag3VS4", "space_group": "Pmn2_1", "share_of_atoms": 0.5, "formation_energy_eV_per_atom": -0.471, "structure_is_from": "our own calculations"}, {"formula": "AgTaS3", "space_group": "Cmcm", "share_of_atoms": 0.312, "formation_energy_eV_per_atom": -0.815, "structure_is_from": "the Materials Project"}, {"formula": "Ag2S", "space_group": "P2_1/c", "share_of_atoms": 0.188, "formation_energy_eV_per_atom": -0.107, "structure_is_from": "the Materials Project"}], "energy_above_that_mixture_meV_per_atom": 46}, "notes_on_the_results": {"notes": ["Through its 4 S, Ag1 shares edges with 2 V, and corners with 8 Ag (Ag–S–Ag 116°). Through its 4 S, Ag2 shares edges with 2 Ta, and corners with 8 Ag (Ag–S–Ag 114°). Through its 4 S, Ag3 shares edges with 1 Ta and 1 V, and corners with 8 Ag (Ag–S–Ag 114 to 116°). Through its 4 S, Ta shares edges with 6 Ag. Through its 4 S, V shares edges with 6 Ag.", "The relaxed crystal is itself among the listed phases, one from OQMD.", "No moments survive from a start with parallel spins.", "Whether the band gap is direct is left open, since the calculated cell is nearly 8 copies of a smaller one, whose bands it folds together."]}, "run_times": {"relaxation_and_ground_state": ["The learned potential PET-OMat, first guess at the structure, which DFT may not use (16 atoms): 10 s on 4 vCPUs (AMD EPYC).", "r²SCAN+rVV10 single point, 2 runs (16 atoms): 10 s (16 k-points) and 31 s (24 k-points, spin-polarised) on 4 vCPUs (AMD EPYC).", "r²SCAN+rVV10 single point (16 atoms, 175 k-points): 14 s on 16 vCPUs (AMD EPYC).", "r²SCAN+rVV10 relaxation (16 atoms, 24 k-points, 5 steps): 28 s on 4 vCPUs (AMD EPYC).", "r²SCAN+rVV10 single point with band energies, 2 runs (16 atoms, 24 k-points): 13 s (bands at 24 k-points) and 20 s (bands at 59 k-points) on 16 vCPUs (AMD EPYC).", "r²SCAN+rVV10+SOC single point with band energies (16 atoms, 16 k-points, bands at 10 k-points): 30 s on 16 vCPUs (AMD EPYC).", "Together these used 26 vCPU-minutes."]}}